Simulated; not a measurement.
{"formula": "La2Ti2O7", "space_group": "P2_1", "property": "a calculation that gave no result", "of": "relaxed structure and ground state", "method": {"name": "LAK", "program": "VASP 6.6.1", "in_general": "The crystal is relaxed with density functional theory in VASP, a plane-wave PAW code, using LAK, a meta-GGA functional, with spin. DFT starts from a learned potential's guess (PET-MAD or PET-OMat) where that lies near the starting structure, and from the starting structure too where the guess goes far. A few collinear magnetic orders are tried wherever a moment survives, and the relaxation keeps the starting symmetry unless such an order lowers it. All this is at 0 K, for perfectly ordered crystals, without zero-point energy, spin–orbit coupling, a Hubbard U or long-range dispersion forces. VASP gives the energies, forces and stresses, and our own optimiser moves the atoms and the cell, with the stress corrected for the finite cutoff."}, "notes": ["Its times may leave out other runs that it had begun."], "structure": {"relaxed_in": null, "starting_structure": "a measured one from the Crystallography Open Database", "before_relaxation": {"space_group": "P2_1", "cell": {"a": 7.8, "b": 5.546, "c": 13.011, "beta": 98.6}, "sites": [["La", "2a", 0.1475, 0, 0.0836], ["La", "2a", 0.2259, 0.587, 0.4007], ["La", "2a", 0.2789, 0.0913, 0.6138], ["La", "2a", 0.3502, 0.5387, 0.8909], ["Ti", "2a", 0.032, 0.5783, 0.6191], ["Ti", "2a", 0.078, 0.0467, 0.8228], ["Ti", "2a", 0.4167, 0.5438, 0.1737], ["Ti", "2a", 0.4729, 0.0815, 0.38], ["O", "2a", 0.03, 0.3173, 0.516], ["O", "2a", 0.033, 0.8813, 0.687], ["O", "2a", 0.089, 0.7873, 0.909], ["O", "2a", 0.098, 0.3723, 0.726], ["O", "2a", 0.121, 0.2633, 0.932], ["O", "2a", 0.175, 0.6203, 0.2], ["O", "2a", 0.224, 0.0423, 0.391], ["O", "2a", 0.275, 0.6433, 0.59], ["O", "2a", 0.327, 0.0183, 0.812], ["O", "2a", 0.387, 0.2723, 0.102], ["O", "2a", 0.401, 0.7523, 0.06], ["O", "2a", 0.441, 0.3863, 0.311], ["O", "2a", 0.479, 0.3153, 0.52], ["O", "2a", 0.483, 0.8783, 0.271]]}}, "notes_on_the_results": {"notes": ["It was stopped before it finished."]}, "run_times": {"this_calculation": ["The learned potential PET-MAD, first guess at the structure, which DFT may not use (44 atoms): 22 s on 4 vCPUs (AMD EPYC).", "VASP, LAK single point (44 atoms, 12 k-points, spin-polarised, light settings): 47 min on 16 vCPUs (Intel Xeon).", "The learned potential PET-OMat, finite-difference Hessian to precondition DFT's relaxation (44 atoms): 40 s on 4 vCPUs (AMD EPYC).", "VASP, LAK relaxation, unfinished (44 atoms, 12 k-points): 6.0 h on 16 vCPUs (Intel Xeon).", "Together these used 109 vCPU-hours."]}}